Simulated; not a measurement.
{"formula": "Ba5Nb4O15", "space_group": "P-3m1", "property": "an insulator's optical gap, which is its quasiparticle gap less the exciton's binding", "method": {"name": "G₀W₀ with the Bethe–Salpeter equation, starting from the crystal as relaxed in r²SCAN", "program": "dft", "as_run": ["Optical gap by G₀W₀ and the Bethe–Salpeter equation, in the DFT code, from r²SCAN's states on its structure from r²SCAN. Spin–orbit coupling, phonons and the ions' screening are left out."], "by_quantity": ["optical gap: G₀W₀ and the Bethe–Salpeter equation, for the lowest exciton, which may be dark or indirect"], "in_general": "The lowest singlet exciton's binding energy is taken off G₀W₀'s gap from r²SCAN, which copper can make 1 eV too low. Spin–orbit coupling, phonons and the ions' screening are left out. The result missed 45 measured optical gaps above 3 eV by 0.4 eV on average, against HSE06's 0.8. It was 0.3 eV too high in d⁰ and f⁰ oxides under 5 eV, probably partly because our basis is incomplete, and averaged 0.3 too low above 5 eV. The DFT code calculates the quasiparticle levels and solves the equation. Our own scripts extrapolate both in k-points and basis, subtract the binding from the gap, and use the Wannier–Mott formula for an exciton that is too wide.", "caveats": ["No parameter was fitted to measurement, but r²SCAN is G₀W₀'s usual start here because it came nearest to measured gaps in tests, which may have included this crystal."]}, "notes": ["Optical gap by G₀W₀ and the Bethe–Salpeter equation, in the DFT code, from r²SCAN's states on its structure from r²SCAN. Spin–orbit coupling, phonons and the ions' screening are left out."], "values": {"optical_gap_by_G₀W₀_and_the_Bethe–Salpeter_equation_in_eV": 3.87, "energy_of_the_lowest_direct_exciton_by_G₀W₀_and_the_Bethe–Salpeter_equation_in_eV": 3.87, "excess_of_the_least_direct_gap_over_the_band_gap_by_G₀W₀_before_the_exciton_in_eV": 0, "binding_energy_of_the_exciton_that_the_optical_gap_counts_in_eV": 0.64, "band_gap_by_G₀W₀_before_the_exciton_in_eV": 4.51, "is_found_to_have_a_dark_or_weak_lowest_exciton_with_no_bright_line_within_0.4_eV_(counted_as_no_if_its_brightness_isn't_calculated)": false}, "structure": {"cell": {"a": 5.811, "c": 11.821}, "sites": [["Ba", "1a", 0, 0, 0], ["Ba", "2d", "1/3", "2/3", 0.2083], ["Ba", "2d", "1/3", "2/3", 0.5708], ["Nb", "2c", 0, 0, 0.317], ["Nb", "2d", "1/3", "2/3", 0.8948], ["O", "3e", 0.5, 0, 0], ["O", "6i", 0.1634, 0.8366, 0.3871], ["O", "6i", 0.1696, 0.8304, 0.8082]], "relaxed_in": "r²SCAN", "starting_structure": "a measured one from the Crystallography Open Database"}, "notes_on_the_results": {"notes": ["Band gap by G₀W₀: 4.51 eV, direct, at Γ. Other k-points, in another valley or along a flat band, lie so near an edge in energy that whether the gap is direct is too close to tell. Taken at face value, the valence band is about as high at A as at Γ, and the conduction band is 0.04 eV higher at A than at Γ. In r²SCAN the valence-band top is at A, where G₀W₀'s band is too near its own top to tell which is higher.", "On r²SCAN's bands, all moved by one shift, the equation binds the lowest singlet exciton by 0.71 eV below the least direct gap, with an electronic permittivity of 4.31 in the random-phase approximation, after numerical corrections to the 0.73 and 0.71 eV that meshes of 32 and 81 k-points give. On G₀W₀'s own levels, by a run on a coarse mesh, that becomes 0.64 eV.", "The lowest singlet is dark, with an oscillator strength under 0.0001 per nm³. It sets the optical gap all the same, since it can still absorb a little, by itself or with a phonon. The first bright line lies about 102 meV above it.", "Optical gap: 3.87 eV, with a numerical error of about 0.07 eV."], "on_the_method": {"uncertainty_of_the_calculation": {"optical gap": "0.07 eV"}}}, "run_times": {"this_calculation": ["G₀W₀@r²SCAN quasiparticle energies with their ground state, 3 runs (24 atoms): from 1.8 min (4 k-points, 881 bands, 100 eV screening cutoff) to 8.8 min (4 k-points, 941 bands, 105 eV screening cutoff) on 4 vCPUs (AMD EPYC), summing to 14 min.", "G₀W₀@r²SCAN quasiparticle energies with their ground state, 2 runs (24 atoms): 3.7 min (18 k-points, 881 bands, 100 eV screening cutoff) and 6.6 min (4 k-points, 1,760 bands, 165 eV screening cutoff) on 16 vCPUs.", "G₀W₀@r²SCAN quasiparticle energies with their ground state (24 atoms, 4 k-points, 3,387 bands, 260 eV screening cutoff): 8.4 min on 60 vCPUs (AMD EPYC).", "r²SCAN single point with band energies (24 atoms, 36 k-points, bands at 5 k-points): 11 s on 4 vCPUs (AMD EPYC).", "r²SCAN single point with band energies, 2 runs (24 atoms, 196 k-points): 10 s (bands at 12 k-points) and 37 s (bands at 53 k-points) on 16 vCPUs.", "r²SCAN DFPT permittivity and Born charges with their ground state (24 atoms, 75 k-points, 144-point k-mesh for the field's response in a reduced basis): 4.4 min on 16 vCPUs (Intel Xeon).", "BSE@r²SCAN singlet and triplet excitons with their ground state and RPA screening, 3 runs (24 atoms, 28 valence and 12 conduction bands, 278 empty bands in the screening, 50 eV screening cutoff): from 77 s (32 k-points) to 9.7 min (81 k-points) on 16 vCPUs (Intel Xeon), summing to 12 min.", "BSE@r²SCAN singlet and triplet excitons with their ground state and RPA screening (24 atoms, 32 k-points, 45 valence and 38 conduction bands, 906 empty bands in the screening, 110 eV screening cutoff): 2.8 min on 32 vCPUs (AMD EPYC).", "BSE@G₀W₀@r²SCAN singlet exciton with its quasiparticle energies and ground state (24 atoms, 32 k-points, 28 valence and 12 conduction bands, 785 empty bands in the screening, 100 eV screening cutoff): 8.2 min on 16 vCPUs (AMD EPYC).", "Together these used 20 vCPU-hours."]}}